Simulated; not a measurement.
{"formula": "SrMgSnSe4", "space_group": "Fdd2", "property": "relaxed structure and ground state", "method": {"name": "HSEsol", "program": "dft", "in_general": "The crystal is relaxed with density functional theory in a plane-wave PAW code, using HSEsol, a hybrid of PBEsol with a quarter of exact exchange at short range, with spin. DFT starts from a learned potential's guess (PET-MAD or PET-OMat) where that lies near the starting structure, and from the starting structure too where the guess goes far. A few collinear magnetic orders are tried wherever a moment survives, and the relaxation keeps the starting symmetry unless such an order lowers it. All this is at 0 K, for perfectly ordered crystals, without zero-point energy, spin–orbit coupling, a Hubbard U or long-range dispersion forces. Here r²SCAN relaxes each crystal first and searches its magnetic orders. HSEsol then relaxes it again on a coarser k-mesh, and its energy is corrected to the usual mesh by the change that r²SCAN shows between the two. In HSE06, where we tested it, that leaves an error of about 2 meV per atom in an insulator, and up to 20 in a metal. Where both functionals give a crystal no moments and a gap of over 0.15 eV, and r²SCAN shows that the coarser mesh displaces its structure, that is corrected in the same way.", "caveats": ["HSEsol keeps HSE06's screening length, which HSE06's authors chose partly by its agreement with 13 solids' measured band gaps, and this crystal may have been among them."]}, "structure": {"cell": {"a": 21.649, "b": 21.828, "c": 13.335}, "sites": [["Sr", "8a", 0, 0, 0], ["Sr", "8a", 0, 0, 0.4954], ["Sr", "16b", 0.0021, 0.2473, 0.9973], ["Mg", "16b", 0.0734, 0.3744, 0.2821], ["Mg", "16b", 0.1125, 0.3765, 0.7498], ["Sn", "16b", 0.0691, 0.1252, 0.2066], ["Sn", "16b", 0.1149, 0.1246, 0.7471], ["Se", "16b", 0.0321, 0.1232, 0.8771], ["Se", "16b", 0.0325, 0.3758, 0.6124], ["Se", "16b", 0.0368, 0.3742, 0.1009], ["Se", "16b", 0.0384, 0.1269, 0.3873], ["Se", "16b", 0.1227, 0.2147, 0.6292], ["Se", "16b", 0.1232, 0.0366, 0.6252], ["Se", "16b", 0.1239, 0.0349, 0.1296], ["Se", "16b", 0.1239, 0.2144, 0.1261]], "relaxed_in": "HSEsol", "starting_structure": "a measured one from the Crystallography Open Database", "before_relaxation": {"space_group": "Fdd2", "cell": {"a": 21.76, "b": 21.858, "c": 13.406}, "sites": [["Sr", "8a", 0, 0, 0], ["Sr", "8a", 0, 0, 0.4958], ["Sr", "16b", 0.002, 0.2473, 0.9963], ["Mg", "16b", 0.0738, 0.3746, 0.2809], ["Mg", "16b", 0.1118, 0.3765, 0.7493], ["Sn", "16b", 0.0693, 0.1251, 0.2063], ["Sn", "16b", 0.1148, 0.1246, 0.7467], ["Se", "16b", 0.0317, 0.1232, 0.875], ["Se", "16b", 0.0323, 0.3758, 0.614], ["Se", "16b", 0.0377, 0.3743, 0.1014], ["Se", "16b", 0.0395, 0.1267, 0.3861], ["Se", "16b", 0.1225, 0.2146, 0.6289], ["Se", "16b", 0.1234, 0.037, 0.6249], ["Se", "16b", 0.1241, 0.0352, 0.1288], ["Se", "16b", 0.1236, 0.2144, 0.1262]]}}, "values": {"volume_Å3_per_atom": 28.13, "density_g_per_cm3": 4.61, "formation_energy_eV_per_atom": -1.25, "band_gap_eV": 2.83, "least_direct_gap_eV": 2.83, "magnetic_order": "none"}, "measured": ["Measured at an unlisted temperature: a = 21.760 Å, b = 21.858 Å and c = 13.406 Å (Assoud et al., Chemistry of Materials, 2004; COD 4000405). The relaxed volume is 1.2% smaller. In the measured cell, the relaxed fractional coordinates put every atom within 0.03 Å of its measured place."], "notes_on_the_results": {"notes": ["Relaxed SrMgSnSe₄: space group Fdd2, 56 atoms in the primitive cell, 28.13 Å³ per atom, 4.61 g/cm³", "Neighbours: Sr1, Sr2 and Sr3 have 8 Se at 3.18 to 3.33 Å. Mg1 and Mg2 have 4 Se at 2.52 to 2.62 Å [MgSe₄, with angles of 97 to 127°]. Sn1 and Sn2 have 4 Se at 2.49 to 2.54 Å [SnSe₄, with angles of 101 to 122°]. Se1, Se2, Se3, Se4, Se5, Se6, Se7 and Se8 have 1 Sn at 2.49 to 2.54 Å, 1 Mg at 2.52 to 2.62 Å and 2 Sr at 3.18 to 3.33 Å. The shortest Mg–Sn distance is 3.29 Å.", "Formation energy: −1.250 eV per atom, from fcc Sr (space group Fm-3m, ferromagnetic in the lowest state that our search found in HSEsol, unlike the real metal), hcp Mg (space group P6_3/mmc), grey Sn (space group Fd-3m) and trigonal Se (space group P3_121).", "Magnetism: no moments.", "r²SCAN had relaxed the crystal to 29.27 Å³ per atom.", "Band gap (HSEsol): 2.83 eV, direct, at Γ. On this structure r²SCAN's gap is 2.51 eV, and direct."]}, "run_times": {"this_calculation": ["The learned potential PET-MAD, first guess at the structure, which DFT may not use (56 atoms): 12 s on 4 vCPUs (Intel Xeon).", "r²SCAN single point, 3 runs (56 atoms): from 65 s (9 k-points, spin-polarised) to 1.8 min (3×3×3 k-mesh) on 16 vCPUs, summing to 4.1 min.", "r²SCAN single point (56 atoms, 4 k-points): 34 s on 4 vCPUs (AMD EPYC).", "r²SCAN relaxation (56 atoms, 9 k-points, 5 steps): 45 s on 16 vCPUs (AMD EPYC).", "HSEsol relaxation (56 atoms, 4 k-points, 5 steps): 30 min on 32 vCPUs (AMD EPYC).", "r²SCAN single point with band energies, 2 runs (56 atoms, 2×2×2 k-mesh): 38 s (bands at 4 k-points) and 65 s (bands at 12 k-points) on 16 vCPUs (Intel Xeon).", "HSEsol single point with band energies (56 atoms, 4 k-points, bands at 2 k-points): 14 min on 32 vCPUs (AMD EPYC).", "Together these used 26 vCPU-hours."]}}